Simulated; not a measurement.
{"series": "A radical breaks one of a surface atom's bonds (the etchant: Br; the surface: Ge(100)-(2×1), with one Br on each dimer atom; the site: 1; the atom's end groups: Br; the atom's bonds to the solid: 3; the atom that the radical attacks: the reacting one; the kind of bond: one to the solid)", "what_changes": "the bond", "about": "These values are gathered from the members' own records, and the series may have further members that aren't given here. A pair of members is compared in the methods that have both. The methods disagree on it if two put it in opposite orders, each by more than any stated margin, and it's otherwise too close to tell if one is within that margin. Signs are counted likewise. A percentage is null where the mean size is within the margin. Agreement between methods doesn't show that they're right.", "quantities": [{"quantity": "the adsorption energy, in eV", "methods_and_checks": [{"for": ["to *Ge (a back bond)"], "about": "Plane-wave PAW DFT on slabs in the DFT code, with no zero-point terms. A learned potential proposed the structures, r²SCAN+rVV10 converged them, and any other method is a single point on those. For five abstractions of H from silanes and germane by H or Br atoms in the gas, whose measured activation energies are 0.03 to 0.22 eV, r²SCAN+rVV10 and HSE06-D3(BJ) gave no barrier, and CCSD(T) on r²SCAN+rVV10's paths was 67% too low, so all missed our mark. The highest step of one atom's removal didn't predict the measured activation energies of eight whole etches of Si and SiO₂, and missed our mark. Three of those, all by halogens or their atoms, had a stage for which no path to a stable product was found, and the other five were off by 0.8 eV on average (about 80%). RPBE has no dispersion term, so can put a state that dispersion binds, as it does a large adsorbed molecule, far too high. The methods' agreement is therefore also counted without it."}, {"for": ["to *GeBr (a dimer bond)"], "about": "Plane-wave PAW DFT on slabs in the DFT code, with no zero-point terms. A learned potential proposed the structures, r²SCAN+rVV10 converged them, and any other method is a single point on those. For five abstractions of H from silanes and germane by H or Br atoms in the gas, whose measured activation energies are 0.03 to 0.22 eV, r²SCAN+rVV10 and HSE06-D3(BJ) gave no barrier, and CCSD(T) on r²SCAN+rVV10's paths was 67% too low, so all missed our mark. The highest step of one atom's removal didn't predict the measured activation energies of eight whole etches of Si and SiO₂, and missed our mark. Three of those, all by halogens or their atoms, had a stage for which no path to a stable product was found, and the other five were off by 0.8 eV on average (about 80%). RPBE has no dispersion term, so can put a state that dispersion binds, as it does a large adsorbed molecule, far too high. The methods' agreement is therefore also counted without it. A value “on a cluster” is a hybrid's on the slab, corrected to the named method on a cluster that is cut from it, and so isn't independent of that hybrid's."}], "members": [{"member": "to *Ge (a back bond)", "note": "Its own record lists a doubt. A search for the etchant's first reaction there has a record of its own. One of its states has partly filled levels, and so no true spin state.", "r²SCAN+rVV10": -0.4, "HSE06-D3(BJ)": -0.33, "rev-vdW-DF2": -0.51, "RPBE": -0.16}, {"member": "to *GeBr (a dimer bond)", "note": "Its own record lists a doubt. One of its states has partly filled levels, and so no true spin state.", "r²SCAN+rVV10": -0.4, "HSE06-D3(BJ)": -0.32, "rev-vdW-DF2": -0.49, "RPBE": 0.28, "ωB97M-V on a cluster": -0.19}], "agreement": {"margin": 0.03, "all methods but RPBE and ωB97M-V on a cluster": {"on_each_member's_sign": {"agree": 2, "disagree": 0}, "on_each_pair's_order": {"agree": 0, "disagree": 0, "too_close_to_tell": 1}}, "all methods": {"on_each_member's_sign": {"agree": 1, "disagree": 1}, "on_each_pair's_order": {"agree": 0, "disagree": 0, "too_close_to_tell": 1}}, "HSE06-D3(BJ) against r²SCAN+rVV10": {"on_each_member's_sign": {"agree": 2, "disagree": 0}, "on_each_pair's_order": {"agree": 0, "disagree": 0, "too_close_to_tell": 1}, "mean_difference": 0.075, "mean_absolute_difference_as_percent_of_the_mean_size": 18.8, "mean_absolute_difference_in_changes_between_members_as_percent_of_their_mean_size": null}, "rev-vdW-DF2 against r²SCAN+rVV10": {"on_each_member's_sign": {"agree": 2, "disagree": 0}, "on_each_pair's_order": {"agree": 0, "disagree": 0, "too_close_to_tell": 1}, "mean_difference": -0.1, "mean_absolute_difference_as_percent_of_the_mean_size": 25.0, "mean_absolute_difference_in_changes_between_members_as_percent_of_their_mean_size": null}, "RPBE against r²SCAN+rVV10": {"on_each_member's_sign": {"agree": 1, "disagree": 1}, "on_each_pair's_order": {"agree": 0, "disagree": 0, "too_close_to_tell": 1}, "mean_difference": 0.46, "mean_absolute_difference_as_percent_of_the_mean_size": 115.0, "mean_absolute_difference_in_changes_between_members_as_percent_of_their_mean_size": null}}}, {"quantity": "the reaction energy, in eV", "methods_and_checks": [{"for": ["to *Ge (a back bond)"], "about": "Plane-wave PAW DFT on slabs in the DFT code, with no zero-point terms. A learned potential proposed the structures, r²SCAN+rVV10 converged them, and any other method is a single point on those. For five abstractions of H from silanes and germane by H or Br atoms in the gas, whose measured activation energies are 0.03 to 0.22 eV, r²SCAN+rVV10 and HSE06-D3(BJ) gave no barrier, and CCSD(T) on r²SCAN+rVV10's paths was 67% too low, so all missed our mark. The highest step of one atom's removal didn't predict the measured activation energies of eight whole etches of Si and SiO₂, and missed our mark. Three of those, all by halogens or their atoms, had a stage for which no path to a stable product was found, and the other five were off by 0.8 eV on average (about 80%). RPBE has no dispersion term, so can put a state that dispersion binds, as it does a large adsorbed molecule, far too high. The methods' agreement is therefore also counted without it."}, {"for": ["to *GeBr (a dimer bond)"], "about": "Plane-wave PAW DFT on slabs in the DFT code, with no zero-point terms. A learned potential proposed the structures, r²SCAN+rVV10 converged them, and any other method is a single point on those. For five abstractions of H from silanes and germane by H or Br atoms in the gas, whose measured activation energies are 0.03 to 0.22 eV, r²SCAN+rVV10 and HSE06-D3(BJ) gave no barrier, and CCSD(T) on r²SCAN+rVV10's paths was 67% too low, so all missed our mark. The highest step of one atom's removal didn't predict the measured activation energies of eight whole etches of Si and SiO₂, and missed our mark. Three of those, all by halogens or their atoms, had a stage for which no path to a stable product was found, and the other five were off by 0.8 eV on average (about 80%). RPBE has no dispersion term, so can put a state that dispersion binds, as it does a large adsorbed molecule, far too high. The methods' agreement is therefore also counted without it. A value “on a cluster” is a hybrid's on the slab, corrected to the named method on a cluster that is cut from it, and so isn't independent of that hybrid's."}], "members": [{"member": "to *Ge (a back bond)", "note": "Its own record lists a doubt. A search for the etchant's first reaction there has a record of its own. One of its states has partly filled levels, and so no true spin state. It ends as Ge49–Br81–Ge41, with the radical bridging the two atoms whose bond has parted.", "r²SCAN+rVV10": -0.45, "HSE06-D3(BJ)": -0.25, "rev-vdW-DF2": -0.77, "RPBE": 0.08}, {"member": "to *GeBr (a dimer bond)", "note": "Its own record lists a doubt. One of its states has partly filled levels, and so no true spin state. Its path ends as Ge49–Br81–Ge52, with the radical bridging the two atoms whose bond has parted.", "r²SCAN+rVV10": -0.91, "HSE06-D3(BJ)": -0.88, "rev-vdW-DF2": -0.94, "RPBE": 0.01, "ωB97M-V on a cluster": -0.78}], "agreement": {"margin": 0.03, "all methods but RPBE and ωB97M-V on a cluster": {"on_each_member's_sign": {"agree": 2, "disagree": 0}, "on_each_pair's_order": {"agree": 1, "disagree": 0}}, "all methods": {"on_each_member's_sign": {"agree": 0, "disagree": 1, "too_close_to_tell": 1}, "on_each_pair's_order": {"agree": 1, "disagree": 0}}, "HSE06-D3(BJ) against r²SCAN+rVV10": {"on_each_member's_sign": {"agree": 2, "disagree": 0}, "on_each_pair's_order": {"agree": 1, "disagree": 0}, "mean_difference": 0.115, "mean_absolute_difference_as_percent_of_the_mean_size": 16.9, "mean_absolute_difference_in_changes_between_members_as_percent_of_their_mean_size": 37.0}, "rev-vdW-DF2 against r²SCAN+rVV10": {"on_each_member's_sign": {"agree": 2, "disagree": 0}, "on_each_pair's_order": {"agree": 1, "disagree": 0}, "mean_difference": -0.175, "mean_absolute_difference_as_percent_of_the_mean_size": 25.7, "mean_absolute_difference_in_changes_between_members_as_percent_of_their_mean_size": 63.0}, "RPBE against r²SCAN+rVV10": {"on_each_member's_sign": {"agree": 0, "disagree": 1, "too_close_to_tell": 1}, "on_each_pair's_order": {"agree": 1, "disagree": 0}, "mean_difference": 0.725, "mean_absolute_difference_as_percent_of_the_mean_size": 106.6, "mean_absolute_difference_in_changes_between_members_as_percent_of_their_mean_size": 84.8}}}]}